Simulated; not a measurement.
{"property": "formation energy and charge levels of a defect in a 2D semiconductor or insulator", "host": "monolayer WSe₂ (2H)", "formula": "WSe2", "defect": "the atoms of PH on a site of Se", "symbol": "PH_Se", "series": ["Groups on a site of Se, in monolayer WSe₂, with what is put in changing", "Monolayers with PH on the site of an anion, with the host changing"], "method": "Plane-wave PAW DFT in our DFT code, on a free-standing monolayer that repeats only in its plane, with no symmetry and no vibrations. r²SCAN+rVV10 made 73 rough relaxations in a cell of 48 sites at one k-point, from different sites, remade bonds, random moves and net spins, and from the lowest neutral shapes among 120 relaxations in a learned potential. The search had no starts from the learned potential PET-MAD. In 3,051 other cases its starts gave a neutral form over 0.1 eV (4% of a typical gap) below the other first starts' in 1.0%, and such a form of another defect in 2.4%. That test covered only neutral states. r²SCAN+rVV10 relaxed the lowest few at each charge in the main cell of 108 sites at Γ, and HSE06, which has no dispersion here, relaxed the lowest few of those, and each charge's shape at the next. r²SCAN+rVV10 also tried HSE06's lowest. rev-vdW-DF2 relaxed only r²SCAN+rVV10's lowest, or failing that HSE06's. Each of these three functionals has its own lattice, which is held. Forces were brought under 0.025 eV/Å. The charges from −2 to +2 were tried. The screened hybrid is a single point on HSE06's structure. It is r²SCAN with a share of exact exchange that follows the sheet's calculated screening, from 6% at short range to 100% at long range. Spin–orbit coupling is only in the values that name it, which are single points with any moment along the normal. Each listed charge's lowest state in the main cell was tested by our DFT code's search for lower electronic states. A charged cell is corrected to a lone defect by our own form of the dielectric-slab correction (after Komsa and others, Phys. Rev. X 4, 031044), with r²SCAN+rVV10's static polarisabilities and the far atoms' potentials.", "lab_check_and_known_error": "This kind missed its lab check for levels, sites and ionisation energies, and passed it for the type of doping. The levels were measured by tunnelling in Mo and W dichalcogenides on substrates, while these sheets are free, and are themselves uncertain by 0.1 to 0.35 eV. With spin–orbit shifts added, HSE06's one-electron levels missed 21 measured depths by 0.30 eV on average (14% of the gap, against a mark of 10%), mostly by being shallower, and ordered 87% of clearly different pairs rightly. Its charge transition levels missed 12 by 0.29 eV (15%), the screened hybrid's by 0.27 (14%), and both ordered only 55% rightly. HSE06 had the measured type of doping in 24 of 26 cases, and the site, shape or spin in 10 of 14, some of them measured on thicker crystals, and two hosts' ionisation energies missed by 3% on average. Before doubtful measurements were set aside those were 25 of 29, 10 of 15 and, for three hosts, 6%. No formation energy was checked against a measurement. In r²SCAN+rVV10, and mostly in Mo and W dichalcogenides, a cell about twice as large moved formation energies and levels by 0.02 eV on average (under 1% of the mean energy or gap), though a shallow carrier's can move by 0.2. In that functional VASP repeated 49 formation energies to 0.02 eV on average (0.7% of their mean size), and 99 levels to under 0.01 eV (0.3% of the gap). In 59 cases from across this kind, a search with three times the starts found an HSE06 state that was over 0.1 eV lower (4% of a typical gap) at 10 of 195 charges, by up to 0.85 eV, though at none in a Mo or W dichalcogenide.", "definitions": "A defect counts as named while its guests stay near their sites and no other atom leaves its own by most of a bond. Other defects of the same atoms, such as swaps, weren't searched in full. Charge transition levels are thermodynamic, between the lowest shapes and spins found at each charge, and include the weakly screened energy of charging a sheet in vacuum. Of the band gaps, only the screened hybrid's and G₀W₀'s have that energy too, so a level just beyond another method's edge (a negative depth) can be inside a free sheet's gap. The screened hybrid's depths can be a few tenths of an eV too large, as its gap is mostly wider than G₀W₀'s and lacks spin–orbit coupling. A substrate or a dielectric would narrow the gap, and make donors and acceptors shallower. A carrier spreads over the cell if its mean weight on the outer half of the atoms is over 60% of that on all. A charge that is only such a carrier isn't counted, and a method that doesn't hold a charge has no value for its levels. A defect that is positive at mid-gap acts as a donor, and one that is negative as an acceptor, while a neutral one may still be a deep trap. There two charges are given where a level lies within 0.1 eV, and a neutral defect's spread carrier counts as given up. The screening length is 2π times the in-plane polarisability. One-electron levels are Kohn–Sham eigenvalues above that method's valence band, aligned by the far atoms with no charge correction. They're among the ten bands on either side of the last filled one, less those that spread over the cell. Without spin or spin–orbit coupling each holds two electrons. HSE06's solid reservoirs have r²SCAN+rVV10's cells, which are scaled to its own minimum unless they hold layers, chains or molecules. In a limit that is rich in one of the host's elements, the monolayer sets the other's, and no further compound is considered. A method in which the monolayer is unstable against its elements has no such limits. Heights count from the bent sheet, and nearest atoms are in Å from the defect's middle, with z along the normal. Moments are Hirshfeld's. A small v is a vacancy.", "notes": ["At the charge +2, r²SCAN+rVV10 didn't hold a further hole at the defect.", "At the charge +1, HSE06 didn't hold a further hole at the defect.", "At the charge -1, HSE06 didn't hold a further electron at the defect.", "At the charge -2, r²SCAN+rVV10 didn't hold a further electron at the defect."], "host_values": {"lattice_constants_Å": {"HSE06": [3.287], "r²SCAN+rVV10": [3.299], "rev-vdW-DF2": [3.304]}, "bonds_in_HSE06_Å": {"W–Se": [2.52]}, "band_gap_eV": {"HSE06": 2.08, "screened hybrid": 2.58, "r²SCAN+rVV10": 1.7, "rev-vdW-DF2": 1.6, "r²SCAN+rVV10 with spin–orbit coupling": 1.41, "G₀W₀ from r²SCAN, on HSE06's structure": 2.35}, "valence_band_from_the_vacuum_eV": {"HSE06": -5.47, "screened hybrid": -5.77, "r²SCAN+rVV10": -5.34, "rev-vdW-DF2": -5.31, "r²SCAN+rVV10 with spin–orbit coupling": -5.09}, "static_screening_length_in_r²SCAN+rVV10_Å": 44.1, "formation_energy_eV_per_formula_unit": {"HSE06": -1.94, "r²SCAN+rVV10": -1.62, "rev-vdW-DF2": -1.48}}, "formation_energy_when_neutral_eV": {"from black P, H₂ gas and solid Se (P3_121)": {"HSE06": 0.34, "r²SCAN+rVV10": 0.35, "rev-vdW-DF2": 0.35}, "on the two limits": "They are lower bounds, since a guest's own compounds with the host's elements may form first, which can raise them by several eV.", "W-rich, with P from black P and H from H₂ gas": {"HSE06": -0.63, "r²SCAN+rVV10": -0.46, "rev-vdW-DF2": -0.39}, "Se-rich, with P from black P and H from H₂ gas": {"HSE06": 0.34, "r²SCAN+rVV10": 0.35, "rev-vdW-DF2": 0.35}}, "charge_with_the_Fermi_level_at_mid_gap": {"HSE06": "0", "screened hybrid": "0", "r²SCAN+rVV10": "0", "rev-vdW-DF2": "0"}, "charges_stable_within_the_gap": {"HSE06": [0], "screened hybrid": [0]}, "charge_transition_levels": [], "agreement_of_the_methods": "HSE06, r²SCAN+rVV10 and rev-vdW-DF2 agree on the sign of the formation energy from the elements, and span 0.01 eV, or 3% of the largest. HSE06, screened hybrid, r²SCAN+rVV10 and rev-vdW-DF2 agree on its charge at mid-gap.", "states": [{"charge": 0, "method": "HSE06", "net_spin_μB": 0, "structure": "One P lies 0.28 Å inwards from a site of Se, with 1 H at 1.41 Å and 3 W at 2.38 Å. One H lies 1.12 Å outwards from a site of Se, with 1 P at 1.41 Å.", "Bader_charges_e": ["P +0.01", "H -0.48"], "one_electron_levels_in_the_gap_eV": {"HSE06": [], "r²SCAN+rVV10 with spin–orbit coupling": []}, "nearest_atoms": ["P 0.00 0.00 1.35", "H 0.00 0.00 2.76", "W 0.00 -1.93 -0.04", "W -1.68 0.97 -0.04", "W 1.67 0.97 -0.04", "Se 0.00 0.00 -1.69", "Se -1.63 2.84 1.64", "Se 1.64 -2.83 1.64", "Se 3.27 0.00 1.64", "Se 1.63 2.84 1.64", "Se -3.27 0.00 1.64", "Se -1.64 -2.83 1.64"]}], "lowest_neutral_shapes_of_the_search": [{"method": "r²SCAN+rVV10, roughly, in the small cell", "above_the_lowest_eV": 0.0, "net_spin_μB": 0, "structure": "One P lies 0.28 Å inwards from a site of Se, with 1 H at 1.41 Å and 3 W at 2.39 Å. One H lies 1.13 Å outwards from a site of Se, with 1 P at 1.41 Å."}, {"method": "r²SCAN+rVV10, roughly, in the small cell", "above_the_lowest_eV": 0.98, "net_spin_μB": 0, "structure": "One P lies 0.07 Å inwards from a site of Se, with 3 W at 2.43 and 2.48 (×2) Å. One H lies in the sheet's middle plane, in a hollow, with 3 W at 1.90 (×2) and 1.93 Å."}, {"method": "r²SCAN+rVV10, roughly, in the small cell", "above_the_lowest_eV": 1.08, "net_spin_μB": 0, "structure": "One P lies 0.23 Å sideways from a site of Se, with 1 H at 1.49 Å and 3 W at 2.43 (×2) and 2.62 Å. One H lies 0.18 Å outwards and 1.24 Å sideways from a site of Se, with 1 P at 1.49 Å and 1 W at 1.90 Å."}], "run_times": ["r²SCAN+rVV10 single point in our DFT code (48 atoms): 18 s on 4 vCPUs (AMD EPYC).", "r²SCAN+rVV10 rough relaxations of the search, up to eight in turn, in our DFT code, 14 runs (49 atoms): 117 to 2,114 s each on 4 vCPUs (AMD EPYC 9755).", "relaxations with a learned potential, and not DFT (49 atoms): 9 s on one shared H100.", "r²SCAN+rVV10 single point in our DFT code, 3 runs (108 to 109 atoms): 47 to 102 s each on 16 vCPUs (AMD EPYC, AMD EPYC 9755).", "r²SCAN+rVV10 relaxation in our DFT code, 5 runs (109 atoms): 130 to 473 s each on 16 vCPUs (AMD EPYC 9755, Intel Xeon 6975P-C, Intel Xeon Platinum 8488C).", "HSE06 single point in our DFT code (108 atoms): 17 s on one H200.", "HSE06 relaxation in our DFT code, 3 runs (109 atoms): 16 to 30 s each on one H100.", "HSE06 search for a lower electronic state in our DFT code (109 atoms): 73 s on one H100.", "r²SCAN+rVV10 search for a lower electronic state in our DFT code (109 atoms): 925 s on 16 vCPUs (AMD EPYC 9755).", "screened hybrid single point in our DFT code (108 atoms): 36 s on one H200.", "screened hybrid single point with a search for a lower electronic state in our DFT code (109 atoms): 67 s on one H100.", "rev-vdW-DF2 single point in our DFT code (108 atoms): 42 s on 16 vCPUs (AMD EPYC).", "rev-vdW-DF2 relaxation with a search for a lower electronic state in our DFT code (109 atoms): 141 s on 16 vCPUs (AMD EPYC 9755).", "r²SCAN+rVV10 spin–orbit single point in our DFT code (108 atoms): 15 s on one H200.", "r²SCAN+rVV10 spin–orbit single point with a search for a lower electronic state in our DFT code (109 atoms): 24 s on one H100."]}